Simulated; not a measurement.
{"formula": "Mg5ZrRh6", "space_group": "Cmmm", "property": "electric field gradients and quadrupole couplings", "method": {"name": "r²SCAN", "program": "dft", "known_error": "In our tests on 74 crystals, 83 quadrupole couplings of various elements lay typically 10% from the measured ones, and within 25% four times in five, though small ones can be far off."}, "notes": ["The gradients are for atoms at rest. Vzz is the tensor's principal value of largest size. A coupling is the size of eQVzz/h, for the isotope's tabulated quadrupole moment Q (Stone, IAEA, INDC(NDS)-0833, 2021). A site's number counts its element's sites in the structure's order."], "caution": "Some of these results are doubtful; see the notes after them.", "structure": {"cell": {"a": 4.419, "b": 13.191, "c": 6.258}, "sites": [["Mg", "2a", 0, 0, 0], ["Mg", "4i", 0, 0.3333, 0], ["Mg", "4j", 0, 0.3297, 0.5], ["Zr", "2d", 0, 0, 0.5], ["Rh", "4l", 0, 0.5, 0.249], ["Rh", "8n", 0, 0.1658, 0.2492]], "relaxed_in": "r²SCAN", "starting_structure": "a calculated one from the Alexandria database"}, "values": {"sites": {"Mg1": {"Vzz_1e21_V_per_m2": 0.39, "asymmetry": 0.75, "Vzz_axis": "along a", "isotope": "25Mg", "quadrupole_coupling_size_MHz": 1.87, "highest_NQR_line_MHz": 0.517}, "Mg2": {"Vzz_1e21_V_per_m2": -0.19, "asymmetry": 0.9, "Vzz_axis": "along a", "isotope": "25Mg", "quadrupole_coupling_size_MHz": 0.892, "highest_NQR_line_MHz": 0.24}, "Mg3": {"Vzz_1e21_V_per_m2": 0.1, "asymmetry": 0.31, "Vzz_axis": "along c", "isotope": "25Mg", "quadrupole_coupling_size_MHz": 0.462, "highest_NQR_line_MHz": 0.136}, "Zr": {"Vzz_1e21_V_per_m2": null}, "Rh1": {"Vzz_1e21_V_per_m2": -4.3, "asymmetry": 0.46}, "Rh2": {"Vzz_1e21_V_per_m2": 4.45, "asymmetry": 0.05}}}, "ground_state": {"method": "r²SCAN", "program": "dft", "energy_above_hull_meV_per_atom": 0, "magnetic_order": "none"}, "notes_on_the_results": {"notes": ["In 10²¹ V/m², Vzz comes out as +0.28 (asymmetry 0.25) at Zr. That isn't given as a value, since it changes much with the k-points.", "At Mg2, a coarser mesh of k-points changes the gradient by 8%.", "At Mg3, a coarser mesh of k-points changes the gradient by 6%.", "At Rh1 and Rh2, a coarser mesh of k-points may change the gradient by up to a quarter, or by 0.04 × 10²¹ V/m² where it is small.", "Where the asymmetry is near 1, Vzz's sign and axis say little."]}, "run_times": {"this_property": ["r²SCAN single point with electric field gradients (12 atoms, 1,050 k-points): 17 s on 16 vCPUs (AMD EPYC).", "r²SCAN single point with electric field gradients (12 atoms, 480 k-points): 26 s on 4 vCPUs (AMD EPYC).", "Together these used 6.3 vCPU-minutes."]}}